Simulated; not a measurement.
{"formula": "SrCaF4", "space_group": "R-3m", "property": "point defect", "of": {"defect": "Sr on Ca's site"}, "method": {"name": "HSE06 supercell at one k-point, with the atoms held where r²SCAN left them after a search in PBEsol, and corrected for its size", "program": "VASP 6.6.1, with our DFT code for the band gap and the permittivities, and pydefect 0.10.1 for the correction"}, "notes": ["Charges from +2 to −2 were calculated, in a supercell of 66 atoms whose images lie 10.5 Å apart. There, at one mean-value k-point, away from Γ, VASP relaxed 17 defect structures with PBEsol, and then, with r²SCAN, the best at each charge that the defect held. A relaxation stops, often at its first step in the second functional, once it is predicted to gain under 4 meV more in the first or 8 meV in the second, and that gain is counted. One that runs out of steps may have up to 50 meV left. The size correction (after Kumagai and Oba) uses a static permittivity of 6.8 to 7.6 by axis.", "An electron that might trap itself beside it wasn't sought. Only the nearest neighbours are listed, so longer bonds may be left out.", "The remaining notes are on the crystal's structure and ground state.", "The gap of a halide in r²SCAN is typically 25 to 35% too narrow, by our tests."], "caution": "Some of these results are doubtful; see the notes after them.", "structure": {"cell": {"a": 3.979, "c": 19.408}, "sites": [["Sr", "3a", 0, 0, 0], ["Ca", "3b", 0, 0, 0.5], ["F", "6c", 0, 0, 0.1292], ["F", "6c", 0, 0, 0.3794]], "relaxed_in": "r²SCAN", "starting_structure": "a calculated one from the Alexandria database"}, "values": {"host_band_gap_eV": 9.04, "stable_charges": null, "transition_levels": [{"charges": "+1/0", "above_valence_band_eV": null, "below_conduction_band_eV": null}]}, "ground_state": {"method": "r²SCAN", "program": "our DFT code", "energy_above_hull_meV_per_atom": 15, "magnetic_order": "none"}, "notes_on_the_results": {"notes": ["VASP then ran HSE06 on two of the defect's structures and on the perfect cell, with the atoms held. Those are the states that were stable in r²SCAN or might become so, and the hybrid hasn't tested any other charge. The valence-band top is the perfect cell's highest level, moved by r²SCAN's step from its k-point to the true top, and the gap of 9.0 eV is HSE06's by our DFT code.", "The study in r²SCAN has these doubts. A hole traps itself beside it by 2.10 eV, and in the perfect crystal by 2.08 eV, so the defect hardly binds it, and the energy and levels at a charge of +1 aren't counted. The hybrid ran only on its structures, so a level beside a charge of +1 isn't settled here either.", "As the Fermi level rises through the gap, the defect's charge seems to go from +1 to 0. (+1/0) isn't settled, and came out 0.73 eV above the valence-band top and 8.31 eV below the conduction-band bottom. No negative state was found to be stable in the gap.", "Counting from the valence-band top, the study from r²SCAN's energies, in the same gap, has (+1/0) at 2.10 eV. That study's energy at a charge of +1 isn't plain r²SCAN's, whose self-interaction tends to spread a carrier. The trapped hole's energy is taken from its orbital, as calculated in the same structure without that carrier. Not all of that study's levels are settled.", "At a charge of 0, it has 8 F at 2.44 to 2.49 Å, where Ca had 8 F at 2.34 to 2.41 Å. At a charge of +1, with one unpaired electron and 97% of the atoms' spin on two F, it has 8 F at 2.41 to 2.70 Å, where Ca had 8 F at 2.34 to 2.41 Å.", "With self-interaction taken out, the study in r²SCAN traps a hole 2.10 eV from the valence-band top, at a charge of +1. Methods can differ by half an eV or more on such a carrier, even on one structure.", "HSE06 often makes so wide a gap too narrow, by a few tenths of an eV or, in the widest, by over 2 eV, so levels may lie further from one edge or both than is given, and one just inside the true gap may be missed.", "Another form of this crystal is 1 meV per atom lower, so this one may be unstable to a distortion that this supercell can't hold."], "on_the_method": {"known_error": "This sort of defect wasn't checked systematically, but donors' levels deeper than 0.1 eV were 0.3 eV from measured ones on average, and anion vacancies' 0.5 eV."}}, "run_times": {"this_property": ["Our DFT code, r²SCAN single point (6 atoms, 108 k-points): 5 s on 4 vCPUs (Intel Xeon).", "Our DFT code, HSE06 single point with band energies (6 atoms, 64 k-points, bands at 1 k-point): 9 s on 16 vCPUs (AMD EPYC).", "Our DFT code, r²SCAN single point with band energies (6 atoms, 256 k-points, bands at 4 k-points): 8 s on 4 vCPUs (Intel Xeon).", "Our DFT code, r²SCAN DFPT Γ-point phonons, permittivity and Born charges with their ground state (6 atoms, 108 k-points, further k-points of its own for the field's response): 30 s on 4 vCPUs (Intel Xeon).", "pydefect, finite-size charge corrections, 20 runs: 2 to 3 s each on 4 vCPUs (AMD EPYC), summing to 57 s.", "Its runs, timed or not, include those on the perfect crystal, and the semilocal search for the defect's structures."]}}